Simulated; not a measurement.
{"formula": "TiPt5Ga", "space_group": "P4/mmm", "property": "surface energy and work function", "of": {"face": "(1 0 1)", "termination": "half a plane of Pt, with Pt at 0.79 Å and Pt at 0.94 Å beneath it as cut"}, "method": {"name": "r²SCAN on a slab", "program": "dft", "known_error": "In our r²SCAN tests, work functions were 0.2 eV too low on average and up to 0.7 (37 faces of 16 crystals), and five elements' mean surface energies within 21% of measurement; compounds' are untested."}, "notes": ["The surface stress is rough: in our test on one face of a metal, it went from 0.8 to 1.9 N/m with the mesh and the thickness.", "The cut leaves half of one plane on each side, and a face that ends in a whole plane can have very different values.", "The cut breaks 28.2 Pt–Pt (2.76 to 3.23 Å), 12.5 Ti–Pt (2.76 to 2.78 Å) and 6.3 Pt–Ga (2.55 Å) bonds per nm², for the two new faces together.", "The slab is bare and stoichiometric. A learned potential (PET-OMat) chose its cut and starting positions, from which r²SCAN relaxed it. A reconstruction may have been missed, and no other thickness was tried.", "The values leave out spin–orbit coupling."], "values": {"surface_energy_J_per_m2": 2.18, "work_function_eV": 4.96, "tensile_surface_stress_averaged_over_directions_N_per_m": 1.8, "outer_atoms_move_out_from_slab_middle_A": {"Pt": -0.2}}, "structure": {"cell": {"a": 3.937, "c": 7.083}, "sites": [["Ti", "1a", 0, 0, 0], ["Pt", "1c", 0.5, 0.5, 0], ["Pt", "4i", 0, 0.5, 0.2721], ["Ga", "1d", 0.5, 0.5, 0.5]], "relaxed_in": "r²SCAN", "starting_structure": "a calculated one from the Alexandria database", "slab": {"atoms": 56, "thickness_A": 13.8, "surface_cell": {"a": 7.88, "b": 8.1, "gamma": 90.0}}}, "ground_state": {"method": "r²SCAN", "program": "dft", "energy_above_hull_meV_per_atom": 0, "magnetic_order": "none"}, "notes_on_the_results": {"notes": ["Another cut of this face gives 2.21 J/m², as the mean of its two sides."]}, "run_times": {"this_property": ["The learned potential PET-OMat, first guess at the structure, which DFT may not use (7 atoms): 24 s on 4 vCPUs (AMD EPYC).", "The learned potential PET-OMat, screening and relaxations of candidate slabs, 3 runs (at most 112 atoms): from 32 s (1 face) to 3.8 min (13 faces) on 16 vCPUs, summing to 4.9 min.", "r²SCAN relaxation in a fixed cell, 6 runs (cell with vacuum): from 17 s (14 atoms, 100 k-points, 5 steps) to 2.2 min (56 atoms, 25 k-points, 5 steps) on 16 vCPUs, summing to 5.8 min.", "r²SCAN single point, 4 runs: from 41 s (7 atoms, 1,960 k-points) to 85 s (14 atoms, 196 k-points, cell with vacuum) on 4 vCPUs (Intel Xeon), summing to 4.4 min.", "r²SCAN single point, 8 runs: from 22 s (14 atoms, 952 k-points) to 74 s (14 atoms, 931 k-points) on 16 vCPUs, summing to 6.1 min.", "Together these used 4.8 vCPU-hours.", "These runs were for 6 cuts of its faces together."]}}